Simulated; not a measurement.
{"formula": "ZnGa2O4", "space_group": "Fd-3m", "property": "the optical frequencies, with the atoms that move in each", "method": {"name": "lattice dynamics at Γ, starting from the crystal as relaxed in AM05", "program": "VASP 6.6.1", "run_in": "AM05", "as_run": ["VASP calculated the vibrations at Γ from displacements in AM05, for the relaxed crystal."], "in_general": "The harmonic frequencies at the zone centre of the primitive cell are calculated in the ground state's own method and magnetic order, for a metal or an insulator. They leave out the longitudinal shift, anharmonicity and the rest of the zone, so they can't show that a crystal is stable. Against 15 or more crystals' measurements, r²SCAN's and HSE06's highest frequency was typically 2 or 3% off, more if soft. Our DFT code gives the force constants, or VASP the forces on displaced atoms, from which our own scripts take them. The scripts impose the crystal's symmetry and the acoustic sum rule, and find the modes."}, "notes": ["VASP calculated the vibrations at Γ from displacements in AM05, for the relaxed crystal."], "values": {"lowest_optical_vibration_at_Γ_in_cm⁻¹": 128, "highest_vibration_at_Γ_without_the_longitudinal_shift_in_cm⁻¹": 679}, "structure": {"origin_choice": 2, "cell": {"a": 8.354}, "sites": [["Zn", "8a", 0.125, 0.125, 0.125], ["Ga", "16d", 0.5, 0.5, 0.5], ["O", "32e", 0.2614, 0.2614, 0.2614]], "relaxed_in": "AM05", "starting_structure": "a calculated one from the Materials Project"}, "notes_on_the_results": {"notes": ["Optical vibrations at Γ in cm⁻¹, each with the element that has the largest share of its kinetic energy: 128 (×3, 94% Ga), 167 (×3, 54% Zn), 177 (×3, 95% Zn), 208 (×2, 99% Ga), 319 (×3, 69% Ga), 322 (×3, 100% O), 354 (×2, 100% O), 382 (×3, 67% O), 390 (99% Ga), 407 (×3, 94% O), 446 (×3, 96% O), 531 (×2, 99% O), 537 (×3, 90% O), 580 (×3, 99% O), 667 (99% O), 679 (100% O). In a polar crystal these are the transverse frequencies.", "Each element's frequency in cm⁻¹, if one of its atoms moved in every primitive cell, all in step, with the other atoms held, as a root mean square over sites and directions: Zn 201, Ga 255 and O 465. The root mean square of all the frequencies at Γ, with the three acoustic ones as zero, is 385 cm⁻¹."]}, "run_times": {"this_calculation": ["VASP, AM05 forces in one displaced cell for Γ phonons, 6 runs (14 atoms, 5×5×5 k-mesh): 60 s to 2.0 min each on 16 vCPUs (AMD EPYC), summing to 10 min."]}}